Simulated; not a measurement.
{"formula": "YNi12", "space_group": "I4/mmm", "property": "orbital make-up of the electronic states", "method": {"name": "r²SCAN, with Löwdin's projections of the states", "program": "our DFT code", "known_error": "In our tests on 61 crystals, our DFT code and VASP agreed within 0.05 eV on a centre and 1 point on a share nine times in ten, but another choice of orbitals often changes a share by 10 to 60% of itself, and typically moves a centre by 0.1 eV, or by 0.3 for an early metal's d and 0.7 for a metal's p."}, "notes": ["Our DFT code projects the states on free atoms' orbitals, made orthogonal by Löwdin's method, and our own script averages over energy, so counts and shares are approximate.", "A shell's centre is the mean energy of the middle 80% of its filled states, over all its element's atoms, and its marks are the means around their 10% and 90% points. Its count includes its share of the bonds, so a formally empty shell has one too.", "Energies are from the Fermi level, and states are counted down to −12 eV, or −17 for Y 4d. A shell may have gaps between its marks, so its centre is a mean and needn't be a level. Weight in a distant band can pull a mark far out, and the centre too.", "Densities of states are of both spins, and are converged to about 5%, except beside narrow peaks and in dips. Those at the Fermi level are averaged over about 0.1 eV, so beside a steep edge they take in its tail.", "The rest of the states lies in shells that aren't named, such as most elements' outer s, or in no orbital, as between the atoms. Most metals' empty p shells aren't projected on, so their neighbours' counts and shares take in part of that weight.", "The d shell of Y is wide enough to take in part of the neighbours' states, so its weight in the filled states and at the Fermi level can be too high.", "The remaining notes are on the crystal's structure and ground state.", "r²SCAN can give a metal moments that are too large, or that the real one lacks, and can choose the wrong order."], "values": {"filled_shells": {"Y 4d": {"electrons_per_atom": 2.3, "centre_eV": -3.08, "lower_mark_eV": -5.5, "upper_mark_eV": -1.1}, "Ni 3d": {"electrons_per_atom": 8.8, "centre_eV": -2.25, "lower_mark_eV": -4.1, "upper_mark_eV": -0.7}}, "states_at_the_fermi_level_per_eV_per_atom": 1.47, "mean_states_per_eV_per_atom_in_ranges_from_the_fermi_level": {"−1.5 to 0 eV": 1.86, "−0.3 to 0 eV": 1.08, "0 to 0.3 eV": 1.4, "0 to 1.5 eV": 0.65}, "shares_at_the_fermi_level_percent": {"Ni 3d": 92, "Y 4d": 1, "the rest": 6}, "states_at_the_fermi_level_per_eV_per_atom_of_its_element": {"Y 4d": 0.25, "Ni 3d": 1.47}}, "structure": {"cell": {"a": 8.14, "c": 4.644}, "sites": [["Y", "2a", 0, 0, 0], ["Ni", "8f", 0.25, 0.25, 0.25], ["Ni", "8i", 0.3559, 0, 0], ["Ni", "8j", 0.275, 0.5, 0]], "relaxed_in": "r²SCAN", "starting_structure": "a calculated one, made by putting other elements into a structure from the Materials Project or the Crystallography Open Database and relaxing it with the learned potential PET-OMat"}, "ground_state": {"method": "r²SCAN", "program": "our DFT code", "energy_above_hull_meV_per_atom": 46, "magnetic_order": "ferromagnetic"}, "notes_on_the_results": {"notes": ["Within 1.5 eV of the Fermi level the density of states, per eV and atom and averaged over about 0.1 eV, is highest (2.90) at −1.25 eV. Within 1.5 eV of the Fermi level it is lowest (0.35) at +1.30 eV."]}, "run_times": {"this_property": ["Our DFT code, r²SCAN single point with density of states (13 atoms, 9×9×9 k-mesh, 16×16×16 k-mesh for the density of states, spin-polarised): 1.9 min on 16 vCPUs (Intel Xeon)."]}}